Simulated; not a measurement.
{"formula": "NbPOCl8", "space_group": "Pnma", "property": "refractive index and optical absorption", "method": {"name": "r²SCAN+rVV10 by independent particles, moved to HSE06's gap, without excitons, local fields, phonons or spin–orbit coupling", "program": "dft", "known_error": "In our tests on three crystals of molecules or rare-gas atoms the refractive index was 6 to 9% too high, partly because their relaxed cells are denser than the measured ones."}, "notes": ["The onsets rest on HSE06's gap, which is too narrow in such crystals, and leave out excitons, which lower a real edge and so take back much of that error, or reverse it. In our two tests, that gap lay 0.3 and 0.4 eV above the measured edge of absorption.", "Coordinates of k are in the reciprocal axes of the conventional cell.", "The remaining notes are on the crystal's structure and ground state.", "In a crystal of molecules, the gap in r²SCAN+rVV10 was typically 35 to 45% narrower than by G₀W₀ in our tests."], "structure": {"cell": {"a": 16.064, "b": 8.018, "c": 8.75}, "sites": [["Nb", "4c", 0.1447, 0.25, 0.0899], ["P", "4c", 0.0758, 0.25, 0.7114], ["O", "4c", 0.0714, 0.25, 0.8807], ["Cl", "4c", 0.019, 0.25, 0.2227], ["Cl", "4c", 0.228, 0.25, 0.3005], ["Cl", "4c", 0.2619, 0.25, 0.9216], ["Cl", "4c", 0.4629, 0.25, 0.8753], ["Cl", "8d", 0.1339, 0.0536, 0.628], ["Cl", "8d", 0.1365, 0.5382, 0.0619]], "relaxed_in": "r²SCAN+rVV10", "starting_structure": "a calculated one from the Materials Project"}, "values": {"refractive_index_at_long_wavelengths": 1.91, "electronic_permittivity": 3.65, "refractive_index_at_589_nm": 1.99, "refractive_index_at_589_nm_by_polarisation": {"along a": 2.0, "along b": 2.06, "along c": 1.91}, "birefringence_at_long_wavelengths": 0.123, "birefringence_at_589_nm": 0.151, "abbe_number": 15, "onset_of_direct_absorption_at_1_per_μm_eV": 3.68, "onset_above_band_gap_eV": 0.07, "onset_of_direct_absorption_at_10_per_μm_eV": 4.04, "direct_absorption_at_589_nm_per_μm": 0, "efficiency_of_an_ideal_solar_cell_0.5_μm_thick_by_direct_absorption_percent": 0.5}, "ground_state": {"method": "r²SCAN+rVV10", "program": "dft", "energy_above_hull_meV_per_atom": 0, "magnetic_order": "none"}, "notes_on_the_results": {"notes": ["Every transition is moved up by 0.87 eV, which makes the least direct gap 3.63 eV, as in HSE06. That is also its band gap, to within 0.02 eV.", "The transition across r²SCAN+rVV10's least direct gap, at a point near k = (0, 0, 0.39), is forbidden or nearly so: its Kane energy 2|p|²/m is under 0.01 eV. The first transition at that point whose mean Kane energy is 1 eV or more lies 0.52 eV higher.", "The polarisations' onsets lie close together: their spread, from where one reaches 1 per μm to where all do, is 0.05 eV.", "Up to 11 eV, the mean ε₂, smoothed by 0.1 eV, has peaks of 7.8 at 4.3 eV, 1.4 at 5.8 eV and 3.2 at 8.5 eV."]}, "run_times": {"this_property": ["HSE06 single point with band energies (44 atoms, 4 k-points, bands at 7 k-points): 63 s on 32 vCPUs (Intel Xeon).", "r²SCAN+rVV10 single point with independent-particle optics (44 atoms, 18 k-points, 383 bands, k·p interpolation between the k-points): 1.9 min on 16 vCPUs (Intel Xeon).", "r²SCAN+rVV10 single point with independent-particle optics (44 atoms, 18 k-points, 1 k-point for the optics, 108 empty bands): 50 s on 16 vCPUs (Intel Xeon).", "Together these used 78 vCPU-minutes."]}}